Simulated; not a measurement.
{"material": "amorphous SiO₂/largely crystalline HfO₂ with an oxide layer of 75% Ce and 25% Tc", "family": "dipole layers between amorphous silica and largely crystalline hafnia", "design": {"dopant": "Ce", "codopant": "Tc", "share": 25}, "added_cations_1e14_per_cm2": {"Ce": 5.44, "Tc": 1.81}, "method": "Learned potentials made this structure. NEP89 quenched the two films, and PET-MAD relaxed them, and then, with every mass set to 25 u, melted the middle of the stack at 5000 K, held it at 3200 K for 4.5 ps, cooled it to 1400 K in 9 ps and then to 100 K, and relaxed it. r²SCAN at 500 eV (PAW, Γ point, dipole correction) then relaxed it for up to 12 steps, towards 0.12 eV/Å. Atoms tagged 0 stayed where the potentials put them, and those tagged 2 moved as one body. The undoped stacks' and crystalline oxides' values were calculated beforehand in the DFT code, with the same PAW files. A threshold shift is the vacuum step of a blank, which is the same stack with a layer of HfO₂, less this stack's. In trials with Tc alone, no chain of bonds joined the silica to the hafnia in 8 of 11 cells. The shift of such a cell is that of two separate faces with the oxide between them, and not of a bonded gate stack.", "check_against_measurements": "This method missed its check: for six elements, differences between mean shifts were 0.32 V off, where 0.25 was allowed and predicting no change gives 0.44. That supports a large change's direction, and not its size. The other quantities are unchecked. No measured shift was compared for Ce. No measured shift was compared for Tc.", "limits": "There is no silicon channel, gate metal or fixed charge, and the layer was put at the interface by hand. The potentials have no explicit long-range electrostatics. PET-MAD's energies favour large dipoles more than r²SCAN's do, so it probably exaggerates differences between layers. The slab's free faces can set its gap. The melt's height is fixed by an assumed volume for each oxide, which the added thickness mostly repeats.", "note": "This is one small glass. Its step scatters from glass to glass by 0.6 to 1.2 V, depending on the layer, so only the mean of many is a prediction. A state's shares are as the DFT code divides it among the atoms, and another division would give other shares.", "zero_of_the_shifts": "The blank only adds HfO₂ to HfO₂, which should shift nothing, yet its vacuum step lies 0.26 ± 0.05 V from that of the stack with no layer, for an unknown cause. So the zero of these shifts is unsure by about that much, and those from the blank were mostly more negative than the measured ones.", "threshold_shift_of_all_cells_V": {"mean": -0.52, "standard_error": 0.061, "cells": 114, "mean_from_the_stack_with_no_layer": -0.253}, "r2SCAN": {"vacuum_step_hafnia_less_silica_eV": -1.473, "slab_gap_eV": 1.254, "highest_filled_state_shares": {"O": 0.95, "Si": 0.0, "Hf": 0.04, "Tc": 0.0, "Ce": 0.01}, "lowest_empty_state_shares": {"O": 0.42, "Si": 0.0, "Hf": 0.01, "Tc": 0.43, "Ce": 0.13}, "threshold_shift_V": -0.171, "largest_force_left_eV_per_angstrom": 0.283, "dopants": {"Ce": {"effective_coordination_number": 4.98, "oxygen_bond_angstrom": 2.225, "share_of_its_oxygens_on_Si": 0.19, "share_of_its_oxygens_on_Hf": 0.63}, "Tc": {"effective_coordination_number": 4.6, "oxygen_bond_angstrom": 1.775, "share_of_its_oxygens_on_Si": 0.2, "share_of_its_oxygens_on_Hf": 0.2}}, "Si_O_Si_bridges": 42, "oxygens_on_one_Si": 12, "O_O_bonds": 0}, "structure_from_the_learned_potentials": {"cell_angstrom": [10.5, 10.5, 30.0], "elements": "O Si Si O O Si Si O O Si O O Si O O O O O Si O O O O O O O O O Si O O Si O O O Si Si O O O Si O O O Si O O Si O O Si Si Si O Si O O O O Si O O Si Si Si O Si Si O O O O O O Hf O Hf Hf O O O O Hf Hf O Hf O O O O O O Hf Hf O O Hf Hf O O Hf O O Hf Hf O O O O Hf Hf O O Hf O O Hf O O O O O Hf O O Hf O Hf O Hf O O O O Hf O O O Hf O O O O Hf O Tc Ce O O O O Ce Ce O O O O O O O O O O Ce Ce O O Ce O O Tc", "tags": "011101000001011010001111010101010000000011110111101000111001010111011001112211222121221112221211221122122221111211211122121212111222221211221121111111111111111111111111111", "positions_angstrom": [[0.079, 10.281, 7.608], [0.892, 1.993, 17.761], [6.848, 5.62, 10.662], [1.097, 3.562, 9.785], [1.404, 2.57, 7.404], [6.951, 3.19, 9.05], [5.028, 10.358, 6.972], [2.867, 2.865, 5.294], [10.083, 4.404, 7.628], [9.795, 4.608, 6.016], [2.537, 8.238, 8.377], [8.414, 3.093, 9.733], [1.362, 2.436, 5.783], [9.147, 8.03, 11.359], [4.625, 0.303, 10.946], [9.0, 10.304, 5.449], [7.567, 6.808, 9.786], [5.268, 10.115, 8.552], [1.043, 3.939, 8.204], [8.203, 4.44, 5.665], [8.732, 9.083, 8.985], [5.602, 6.251, 11.454], [1.71, 1.189, 10.791], [0.925, 9.307, 9.978], [4.459, 1.349, 6.669], [0.751, 7.754, 12.819], [0.972, 0.906, 5.392], [4.324, 8.229, 10.346], [0.024, 10.211, 5.971], [6.701, 0.545, 13.517], [4.045, 9.175, 6.44], [4.957, 1.895, 10.81], [6.815, 3.069, 7.448], [0.403, 8.743, 5.45], [2.076, 5.134, 7.809], [9.358, 0.05, 8.66], [3.682, 5.298, 8.031], [0.218, 3.483, 5.256], [10.279, 6.094, 5.567], [7.656, 1.917, 5.33], [4.155, 6.668, 10.851], [8.324, 6.964, 13.906], [1.069, 3.446, 17.1], [3.628, 2.821, 10.586], [0.621, 7.326, 6.19], [3.822, 5.665, 9.6], [5.74, 2.469, 12.083], [5.224, 9.556, 10.097], [6.739, 9.2, 10.62], [2.228, 7.192, 5.979], [10.447, 7.051, 11.571], [4.264, 2.882, 6.14], [7.805, 0.562, 6.194], [8.265, 0.832, 7.739], [0.579, 0.072, 10.897], [5.941, 2.035, 9.55], [6.341, 4.619, 9.499], [6.435, 10.212, 6.19], [4.238, 3.925, 7.398], [0.452, 9.131, 13.647], [4.31, 6.599, 7.278], [0.787, 6.872, 10.179], [3.308, 7.849, 6.988], [2.058, 2.762, 10.919], [1.086, 7.983, 9.037], [9.771, 0.716, 10.096], [7.058, 3.302, 5.878], [8.018, 8.294, 10.202], [3.084, 6.433, 12.011], [5.545, 3.432, 5.261], [0.199, 7.421, 7.774], [10.067, 5.533, 18.842], [4.672, 3.771, 21.136], [3.208, 5.255, 15.129], [4.31, 3.77, 23.218], [0.428, 3.773, 24.693], [0.777, 8.943, 20.594], [3.334, 7.361, 18.848], [5.725, 5.525, 22.735], [3.196, 5.52, 22.93], [2.87, 0.269, 24.741], [6.2, 3.484, 14.287], [6.974, 2.019, 24.319], [5.692, 5.499, 20.5], [8.447, 5.521, 22.931], [6.974, 9.019, 24.319], [7.581, 1.36, 18.082], [10.078, 1.972, 18.848], [7.278, 9.197, 18.89], [8.119, 7.269, 24.742], [5.679, 3.773, 24.691], [5.723, 2.023, 22.733], [3.292, 0.264, 19.446], [1.725, 9.018, 24.32], [1.801, 7.096, 20.345], [4.554, 7.242, 20.993], [1.724, 5.519, 24.321], [4.311, 7.271, 23.22], [4.517, 0.291, 21.141], [4.022, 1.464, 13.779], [1.724, 2.019, 24.319], [0.429, 0.273, 24.692], [7.128, 9.178, 15.669], [9.562, 3.77, 23.219], [9.561, 7.272, 23.219], [0.428, 7.275, 24.695], [0.474, 2.024, 22.735], [1.779, 7.036, 17.415], [9.831, 3.723, 21.121], [5.968, 9.005, 20.645], [0.752, 2.156, 20.673], [3.197, 9.019, 22.931], [1.801, 3.858, 20.537], [5.537, 5.812, 17.098], [8.12, 0.269, 24.741], [6.919, 5.838, 18.627], [1.852, 9.442, 16.741], [9.334, 7.502, 16.707], [2.869, 7.267, 24.743], [3.196, 2.022, 22.93], [4.926, 1.445, 18.902], [8.446, 9.021, 22.931], [0.568, 5.393, 16.869], [2.87, 3.769, 24.744], [0.335, 10.27, 12.472], [9.56, 0.271, 23.217], [9.13, 4.494, 16.549], [5.776, 2.077, 20.625], [9.793, 0.395, 21.089], [4.31, 0.271, 23.218], [5.678, 0.274, 24.691], [0.476, 5.525, 22.736], [8.447, 2.021, 22.929], [5.678, 7.274, 24.694], [0.604, 5.379, 20.646], [0.475, 9.024, 22.735], [9.891, 9.168, 19.125], [4.39, 5.565, 18.899], [6.975, 5.519, 24.32], [5.725, 9.023, 22.736], [6.956, 3.644, 20.088], [1.823, 0.246, 20.893], [8.12, 3.769, 24.743], [8.612, 0.269, 19.43], [5.752, 1.395, 15.781], [5.666, 1.816, 13.915], [5.784, 0.049, 17.28], [10.32, 5.539, 12.086], [4.593, 9.098, 19.186], [7.062, 7.257, 20.737], [2.053, 1.796, 18.89], [2.056, 5.372, 13.609], [8.033, 3.638, 18.173], [0.335, 5.618, 14.967], [9.84, 7.296, 21.062], [6.528, 4.017, 16.762], [7.01, 6.579, 15.918], [9.556, 9.09, 14.514], [4.488, 7.487, 17.152], [7.073, 0.402, 20.752], [1.502, 3.39, 12.28], [3.511, 10.361, 17.104], [7.782, 4.918, 11.774], [9.496, 3.581, 11.525], [8.579, 7.308, 19.16], [1.599, 9.257, 14.775], [0.789, 0.626, 16.892], [8.041, 4.685, 14.626], [2.042, 9.187, 18.876], [9.026, 3.236, 13.53], [8.288, 7.946, 15.345]]}, "structure_after_r2SCAN": {"cell_angstrom": [10.5, 10.5, 30.0], "elements": "O Si Si O O Si Si O O Si O O Si O O O O O Si O O O O O O O O O Si O O Si O O O Si Si O O O Si O O O Si O O Si O O Si Si Si O Si O O O O Si O O Si Si Si O Si Si O O O O O O Hf O Hf Hf O O O O Hf Hf O Hf O O O O O O Hf Hf O O Hf Hf O O Hf O O Hf Hf O O O O Hf Hf O O Hf O O Hf O O O O O Hf O O Hf O Hf O Hf O O O O Hf O O O Hf O O O O Hf O Tc Ce O O O O Ce Ce O O O O O O O O O O Ce Ce O O Ce O O Tc", "tags": "011101000001011010001111010101010000000011110111101000111001010111011001112211222121221112221211221122122221111211211122121212111222221211221121111111111111111111111111111", "positions_angstrom": [[0.079, 10.281, 7.608], [0.456, 2.267, 17.542], [6.803, 5.612, 10.634], [1.048, 3.591, 9.795], [1.404, 2.57, 7.404], [6.974, 3.179, 9.041], [5.028, 10.358, 6.972], [2.867, 2.865, 5.294], [10.083, 4.404, 7.628], [9.795, 4.608, 6.016], [2.537, 8.238, 8.377], [8.437, 3.161, 9.727], [1.362, 2.436, 5.783], [9.113, 7.948, 11.315], [4.579, 0.28, 10.89], [9.0, 10.304, 5.449], [7.487, 6.801, 9.74], [5.268, 10.115, 8.552], [1.043, 3.939, 8.204], [8.203, 4.44, 5.665], [8.74, 9.08, 8.993], [5.564, 6.224, 11.461], [1.595, 1.305, 10.964], [0.944, 9.377, 9.954], [4.459, 1.349, 6.669], [0.684, 7.776, 12.784], [0.972, 0.906, 5.392], [4.339, 8.214, 10.296], [0.024, 10.211, 5.971], [6.26, 0.446, 13.254], [4.045, 9.175, 6.44], [4.881, 1.862, 10.644], [6.815, 3.069, 7.448], [0.403, 8.743, 5.45], [2.076, 5.134, 7.809], [9.358, 0.05, 8.66], [3.682, 5.298, 8.031], [0.218, 3.483, 5.256], [10.279, 6.094, 5.567], [7.656, 1.917, 5.33], [4.144, 6.686, 10.823], [8.02, 7.033, 13.708], [0.575, 3.751, 16.923], [3.562, 2.703, 10.165], [0.621, 7.326, 6.19], [3.8, 5.654, 9.611], [5.379, 2.566, 11.996], [5.23, 9.543, 10.075], [6.735, 9.193, 10.615], [2.228, 7.192, 5.979], [10.441, 7.016, 11.546], [4.264, 2.882, 6.14], [7.805, 0.562, 6.194], [8.265, 0.832, 7.739], [0.534, 0.124, 10.876], [6.062, 1.958, 9.564], [6.292, 4.571, 9.514], [6.435, 10.212, 6.19], [4.238, 3.925, 7.398], [0.252, 9.145, 13.552], [4.31, 6.599, 7.278], [0.818, 6.916, 10.178], [3.308, 7.849, 6.988], [2.107, 2.836, 10.852], [1.081, 8.021, 9.028], [9.754, 0.769, 10.058], [7.058, 3.302, 5.878], [7.994, 8.27, 10.176], [3.08, 6.55, 12.012], [5.545, 3.432, 5.261], [0.199, 7.421, 7.774], [9.637, 5.764, 18.632], [4.268, 4.038, 20.866], [3.767, 5.519, 15.192], [3.866, 4.05, 22.973], [-0.016, 4.053, 24.447], [0.311, 9.253, 20.36], [2.993, 7.661, 18.743], [5.281, 5.805, 22.49], [2.752, 5.8, 22.685], [2.426, 0.549, 24.495], [5.826, 3.415, 14.138], [6.529, 2.299, 24.073], [5.295, 5.721, 20.203], [8.003, 5.8, 22.685], [6.53, 9.298, 24.073], [7.157, 1.638, 17.868], [9.65, 2.226, 18.625], [6.853, 9.447, 18.67], [7.675, 7.548, 24.497], [5.235, 4.053, 24.445], [5.278, 2.303, 22.488], [2.856, 0.593, 19.255], [1.281, 9.297, 24.075], [1.372, 7.373, 20.13], [4.105, 7.494, 20.685], [1.28, 5.799, 24.076], [3.867, 7.55, 22.974], [4.088, 0.61, 20.917], [3.635, 1.359, 13.596], [1.28, 2.299, 24.073], [-0.016, 0.553, 24.446], [6.989, 9.365, 15.532], [9.117, 4.05, 22.973], [9.116, 7.551, 22.973], [-0.016, 7.554, 24.449], [0.03, 2.304, 22.49], [1.409, 7.359, 17.23], [9.405, 4.004, 20.871], [5.583, 9.286, 20.445], [0.322, 2.46, 20.45], [2.753, 9.299, 22.685], [1.392, 4.14, 20.34], [4.925, 6.064, 16.72], [7.676, 0.548, 24.496], [6.572, 6.036, 18.439], [1.412, 9.663, 16.641], [9.089, 7.548, 16.489], [2.425, 7.547, 24.498], [2.752, 2.302, 22.684], [4.536, 1.675, 18.658], [8.002, 9.3, 22.685], [0.119, 5.719, 16.703], [2.426, 4.049, 24.499], [0.132, 10.284, 12.398], [9.116, 0.551, 22.972], [8.758, 4.891, 16.109], [5.381, 2.336, 20.378], [9.364, 0.615, 20.833], [3.865, 0.55, 22.972], [5.234, 0.554, 24.446], [0.031, 5.804, 22.491], [8.002, 2.301, 22.683], [5.234, 7.553, 24.448], [0.199, 5.662, 20.428], [0.03, 9.303, 22.489], [9.481, 9.424, 18.82], [3.963, 5.822, 18.598], [6.531, 5.799, 24.075], [5.281, 9.303, 22.49], [6.557, 3.878, 19.82], [1.379, 0.569, 20.683], [7.676, 4.049, 24.498], [8.199, 0.526, 19.165], [5.43, 1.377, 15.564], [5.272, 1.718, 13.75], [5.323, 0.075, 17.155], [10.318, 5.494, 12.022], [4.187, 9.437, 19.029], [6.621, 7.523, 20.521], [1.637, 2.113, 18.654], [2.282, 5.422, 13.626], [7.64, 3.917, 17.889], [0.685, 5.803, 14.834], [9.397, 7.582, 20.805], [6.199, 4.324, 16.487], [6.636, 6.843, 15.706], [9.319, 9.089, 14.344], [4.273, 7.905, 17.048], [6.661, 0.651, 20.514], [1.897, 3.59, 12.246], [3.08, 10.597, 16.943], [7.723, 4.928, 11.771], [9.461, 3.565, 11.569], [8.122, 7.522, 18.93], [1.347, 9.392, 14.692], [0.375, 0.895, 16.683], [7.48, 4.751, 14.335], [1.663, 9.464, 18.747], [8.815, 3.313, 13.521], [7.979, 8.004, 15.16]]}, "run_times": ["melt and quench of 2 cells with the learned potential PET-MAD, 64 runs (171 atoms): 2,659 to 7,281 s each on 4 vCPUs (AMD EPYC, Intel Xeon).", "r²SCAN relaxation, 127 runs (171 atoms): 703 to 15,956 s each on 16 vCPUs (AMD EPYC, Intel Xeon).", "HSE06 single point, 4 runs (171 atoms): 905 to 3,491 s each on 16 vCPUs (AMD EPYC, Intel Xeon).", "r²SCAN relaxation, with no result as it passed its time limit: 21,604 s on 16 vCPUs (AMD EPYC)."]}